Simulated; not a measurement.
{"formula": "Eu3Ir2H12", "space_group": "P-3m1", "property": "electric field gradients and quadrupole couplings", "method": {"name": "r²SCAN", "program": "dft", "known_error": "These runs use the DFT code's usual PAW data, as the ground state did."}, "notes": ["The gradients are for atoms at rest. Vzz is the tensor's principal value of largest size. A coupling is the size of eQVzz/h, for the isotope's tabulated quadrupole moment Q (Stone, IAEA, INDC(NDS)-0833, 2021). A site's number counts its element's sites in the structure's order.", "Spin–orbit coupling is left out, which can move the gradients at and beside Eu and Ir. In our tests it moved some heavy elements' by next to nothing, and Bi's in Bi₂Se₃ by over half.", "We haven't compared a gradient at Eu with measurement, so the known error doesn't cover it.", "The gradients are those of the magnetic state, whose order, uneven filling of the orbitals or slight distortion can give a site a gradient or an asymmetry that the structure's symmetry forbids. Where it makes a site's atoms differ, the largest is given. An NQR line leaves out the hyperfine field of that order, which would split it.", "Our tests had no ²H.", "The remaining notes are on the crystal's structure and ground state.", "r²SCAN can make the volume of a compound of divalent Eu 5% too small.", "r²SCAN puts europium's filled 4f states too high, so the real gap may be much wider than r²SCAN's.", "The ground state's two gaps alone don't show whether spin–orbit coupling has inverted the bands.", "With spin–orbit coupling a gap in r²SCAN is usually too narrow, unless the bands are inverted, so it needn't be nearer the real one than the gap without.", "r²SCAN can choose the wrong magnetic order, or give one to a crystal that really has none."], "structure": {"cell": {"a": 5.1, "c": 8.442}, "sites": [["Eu", "1a", 0, 0, 0], ["Eu", "2d", "1/3", "2/3", 0.3625], ["Ir", "2d", "1/3", "2/3", 0.7522], ["H", "6i", 0.1771, 0.8229, 0.6387], ["H", "6i", 0.4848, 0.5152, 0.8696]], "relaxed_in": "r²SCAN", "starting_structure": "a guess, made by putting other elements into another crystal's structure, and relaxing or resizing it with learned potentials"}, "values": {"sites": {"Eu1": {"Vzz_1e21_V_per_m2": 3.96, "asymmetry": 0.0, "isotope": "151Eu", "quadrupole_coupling_size_MHz": 86.6, "highest_NQR_line_MHz": 26.0}, "Eu2": {"Vzz_1e21_V_per_m2": 5.55, "asymmetry": 0.0, "isotope": "151Eu", "quadrupole_coupling_size_MHz": 121, "highest_NQR_line_MHz": 36.3}, "Ir": {"Vzz_1e21_V_per_m2": 0.34, "asymmetry": 0.0, "Vzz_axis": "along c", "isotope": "191Ir", "quadrupole_coupling_size_MHz": 6.67, "highest_NQR_line_MHz": 3.33}, "H1": {"Vzz_1e21_V_per_m2": 1.04, "asymmetry": 0.24, "isotope": "2H", "quadrupole_coupling_size_MHz": 0.072, "highest_NQR_line_MHz": 0.058}, "H2": {"Vzz_1e21_V_per_m2": 1.15, "asymmetry": 0.01, "isotope": "2H", "quadrupole_coupling_size_MHz": 0.08, "highest_NQR_line_MHz": 0.06}}}, "ground_state": {"method": "r²SCAN", "program": "dft", "energy_above_hull_meV_per_atom": 0, "magnetic_order": "ferromagnetic"}, "notes_on_the_results": {"notes": ["By Löwdin's projections in the DFT code, Ir's d orbitals hold 7.96 electrons, and dxy + dx²−y² − (dxz + dyz)/2 − dz² is 0.00, with z along the axis of Vzz. These counts move charge from anions to cations, so they compare only between sites with like neighbours, and to about 0.03 electron. A positive imbalance makes Vzz more positive, but uneven p orbitals, which aren't counted, often outweigh it.", "The gradient at Ir is less sure than the known error says."]}, "run_times": {"this_property": ["r²SCAN single point with electric field gradients (17 atoms, 8×8×8 k-mesh, spin-polarised): 2.4 min on 4 vCPUs (Intel Xeon).", "r²SCAN single point (17 atoms, 8×8×8 k-mesh, spin-polarised): 15 s on 16 vCPUs (AMD EPYC).", "Together these used 14 vCPU-minutes."]}}